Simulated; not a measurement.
{"formula": "RbLi2(BH4)3", "space_group": "P6_222", "property": "effective masses", "method": {"name": "r²SCAN without spin–orbit coupling or phonons, as the bare bands' conductivity masses, averaged over each edge's carriers at 300 K", "program": "The DFT code and BoltzTraP2 26.3.1", "known_error": "In our tests against HSE06 with spin–orbit coupling, r²SCAN's mean masses were 8% off for the electrons of 12 semiconductors and 13% off for the holes of nine, which were mostly too light."}, "notes": ["A carrier's mass is the harmonic mean over directions.", "The distance to the next band is the least at one k-point, among the states within 0.1 eV of the edge.", "The remaining notes are on the crystal's structure and ground state.", "The gap in r²SCAN is typically 20 to 30% too narrow, by our tests."], "values": {"electron_mass_mₑ": 0.55, "electron_masses_by_direction_mₑ": {"in the ab plane": 0.52, "along c": 0.61}, "electron_density_of_states_mass_mₑ": 0.54, "effective_density_of_conduction_states_at_300_K_per_cm3": 9.9e+18, "conduction_bottom_at": "Γ", "distance_to_the_next_conduction_band_eV": 0.42, "hole_mass_mₑ": 2.1, "hole_masses_by_direction_mₑ": {"in the ab plane": 1.5, "along c": 7.5}, "hole_density_of_states_mass_mₑ": 2.4, "effective_density_of_valence_states_at_300_K_per_cm3": 9.3e+19, "valence_top_at": "Γ", "distance_to_the_next_valence_band_eV": 0.0}, "structure": {"cell": {"a": 7.314, "c": 11.61}, "sites": [["Rb", "3c", 0.5, 0, 0], ["Li", "6i", 0.1345, 0.269, 0], ["B", "3b", 0, 0, 0.5], ["B", "6f", 0.5, 0, 0.2946], ["H", "12k", 0.0395, 0.1524, 0.7739], ["H", "12k", 0.0769, 0.4226, 0.3091], ["H", "12k", 0.1403, 0.507, 0.9011]], "relaxed_in": "r²SCAN", "starting_structure": "a calculated one from the Materials Cloud three-dimensional crystals database, as copied in the data set Massive Atomic Diversity"}, "ground_state": {"method": "r²SCAN", "program": "dft", "energy_above_hull_meV_per_atom": 7, "magnetic_order": "none"}, "run_times": {"this_property": ["r²SCAN single point with band energies, 5 runs (54 atoms, 32 k-points): from 13 s (bands at 21 k-points) to 55 s (bands at 320 k-points) on 16 vCPUs (AMD EPYC), summing to 2.5 min.", "BoltzTraP2, band interpolation and Boltzmann transport (54 atoms, 13 bands, 90 irreducible k-points): 4 s on 4 vCPUs (Intel Xeon).", "Together these used 41 vCPU-minutes."]}}